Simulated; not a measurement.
{"formula": "K2CdPt2O6", "space_group": "C2/m", "property": "orbital make-up of the electronic states", "method": {"name": "r²SCAN, with Löwdin's projections of the states", "program": "our DFT code", "known_error": "In our tests on 61 crystals, our DFT code and VASP agreed within 0.05 eV on a centre and 1 point on a share nine times in ten, but another choice of orbitals often changes a share by 10 to 60% of itself, and typically moves a centre by 0.1 eV, or by 0.3 for an early metal's d and 0.7 for a metal's p."}, "notes": ["Our DFT code projects the states on free atoms' orbitals, made orthogonal by Löwdin's method, and our own script averages over energy, so counts and shares are approximate.", "A shell's centre is the mean energy of the middle 80% of its filled states, over all its element's atoms, and its marks are the means around their 10% and 90% points. Its count includes its share of the bonds, so a formally empty shell has one too.", "What a shell has below the lowest energy that is counted, as in the 2s bands of N, O and F, is left out, so its count can be short.", "In our tests against measurement (in arXiv:1505.05245 and arXiv:2007.11150), r²SCAN put the d states of Zn and Cd 1.6 to 3.2 eV too high.", "Energies are from the valence-band top, and states are counted down to −12 eV, or −17 for K 3p and Cd 4d. A shell may have gaps between its marks, so its centre is a mean and needn't be a level. Weight in a distant band can pull a mark far out, and the centre too.", "The shares of the highest filled and the lowest empty state are means over any states that are degenerate with them. Those within 0.3 eV can differ, since a flatter band nearby can outweigh that state.", "The rest of the states lies in shells that aren't named, such as most elements' outer s, or in no orbital, as between the atoms. Most metals' empty p shells aren't projected on, so their neighbours' counts and shares take in part of that weight.", "These states are calculated without spin–orbit coupling, which would split Pt 5d.", "The remaining notes are on the crystal's structure and ground state.", "The gap of an oxide of Zn, Cd, In or tetravalent Sn in r²SCAN is often half the real one."], "structure": {"cell": {"a": 5.5, "b": 9.697, "c": 6.289, "beta": 106.25}, "sites": [["K", "4g", 0, 0.1616, 0], ["Cd", "2c", 0, 0, 0.5], ["Pt", "4h", 0, 0.3343, 0.5], ["O", "4i", 0.3072, 0, 0.3254], ["O", "8j", 0.2327, 0.1817, 0.6718]], "relaxed_in": "r²SCAN", "starting_structure": "a guess, made by putting other elements into another crystal's structure, and relaxing or resizing it with learned potentials"}, "values": {"filled_shells": {"K 3p": {"electrons_per_atom": 5.9, "centre_eV": -13.02, "lower_mark_eV": -13.5, "upper_mark_eV": -12.7}, "Cd 4d": {"electrons_per_atom": 9.9, "centre_eV": -6.73, "lower_mark_eV": -7.2, "upper_mark_eV": -4.2}, "Pt 5d": {"electrons_per_atom": 7.7, "centre_eV": -3.43, "lower_mark_eV": -6.4, "upper_mark_eV": -0.4}, "O 2p": {"electrons_per_atom": 5.0, "centre_eV": -3.25, "lower_mark_eV": -6.2, "upper_mark_eV": -0.5}}, "shares_within_0.3_eV_of_the_valence_band_top_percent": {"O 2p": 57, "Pt 5d": 38, "Cd 4d": 1, "the rest": 3}, "shares_within_0.3_eV_of_the_conduction_band_bottom_percent": {"Pt 5d": 50, "O 2p": 38, "the rest": 13}, "shares_of_the_highest_filled_state_percent": {"O 2p": 57, "Pt 5d": 41, "the rest": 2}, "shares_of_the_lowest_empty_state_percent": {"Pt 5d": 50, "O 2p": 35, "the rest": 15}}, "ground_state": {"method": "r²SCAN", "program": "our DFT code", "energy_above_hull_meV_per_atom": 0, "magnetic_order": "none"}, "notes_on_the_results": {"notes": ["The highest energy at which K 3p holds most of the states is −12.66 eV, and the next band begins 5.25 eV above that."]}, "run_times": {"this_property": ["Our DFT code, r²SCAN single point with density of states (11 atoms, 144 k-points, 1,296-point k-mesh for the density of states): 35 s on 16 vCPUs (Intel Xeon)."]}}